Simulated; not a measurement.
{"formula": "V5WRu4", "space_group": "P4/mmm", "property": "magnetic ground state among collinear orders", "method": {"name": "r²SCAN", "program": "dft", "known_error": "On metals of V to Ni other than oxides and halides in our tests, it told rightly whether a magnet has a net moment or is an antiferromagnet in 82 of 96, made strong magnets' net moments 14% too large on average, and gave moments to 13 of 22 that have no magnetic order. Its competing phases and elements may have used any of our builds. Put on one zero, their energies agreed within 0.13 meV per atom in nine of ten, but about one magnetic run in fifty ended in another state."}, "notes": ["The moments are spins alone, and a site's is that within a sphere whose radius is about 0.4 of its atom's shortest bond.", "A label such as V1 counts that element's sites, in the structure's order.", "The values with spin–orbit coupling rest on a further run, with no atom moved and the spins started along c. All the others leave it out.", "The polarisation is averaged over about 0.1 eV.", "Moments that are too large can reverse the polarisation's sign, as they do in iron.", "In our tests r²SCAN made most magnetic metals' net moments too large, a few by over half. A weak moment can be several times too large, and even a large one may not be real."], "caution": "Some of these results are doubtful; see the notes after them.", "values": {"magnetic_order": "ferromagnetic", "kind_of_order_is_decided_in_this_method": true, "net_moment_μB_per_formula_unit": 2.38, "magnetisation_T": 0.2, "site_moments_μB": {"V1": 0.86, "V2": 0.85, "V3": 0.2, "W": -0.12, "Ru1": -0.18, "Ru2": -0.17}, "spin_polarisation_at_fermi_level_percent": 67, "with_spin_orbit": {"sizes_of_spin_moments_μB": {"V": {"from": 0.2, "to": 0.86}, "Ru": 0.18}, "net_spin_moment_μB_per_formula_unit": 2.4}, "without_it_on_the_same_k_points": {"sizes_of_spin_moments_μB": {"V": {"from": 0.2, "to": 0.86}, "Ru": 0.18}, "net_spin_moment_μB_per_formula_unit": 2.39}, "list_of_orders": [{"order": "parallel spins", "energy_meV_per_magnetic_atom": 0}, {"order": "spins opposed in none of the V1–V2 pairs at 2.99 Å, none of the V1–V1 pairs at 3.01 Å, none at 4.25 Å and all of the V2–V2 pairs at 9.08 Å", "energy_meV_per_magnetic_atom": 5.8}, {"order": "spins opposed in none of the V1–V2 pairs at 2.99 Å, half of the V1–V1 pairs at 3.01 Å, all at 4.25 Å and all of the V2–V2 pairs at 9.08 Å (0.6 μB on V)", "energy_meV_per_magnetic_atom": 30}, {"order": "spins opposed in all of the V1–V2 pairs at 2.99 Å, half of the V1–V1 pairs at 3.01 Å, all at 4.25 Å and all of the V2–V2 pairs at 9.08 Å (0.4 μB on V)", "energy_meV_per_magnetic_atom": 39}]}, "structure": {"cell": {"a": 3.007, "c": 15.057}, "sites": [["V", "1a", 0, 0, 0], ["V", "2g", 0, 0, 0.1986], ["V", "2g", 0, 0, 0.3991], ["W", "1d", 0.5, 0.5, 0.5], ["Ru", "2h", 0.5, 0.5, 0.0986], ["Ru", "2h", 0.5, 0.5, 0.2976]], "relaxed_in": "r²SCAN", "starting_structure": "a calculated one from the Alexandria database"}, "ground_state": {"method": "r²SCAN", "program": "dft", "energy_above_hull_meV_per_atom": 26}, "notes_on_the_results": {"notes": ["By their coarse meshes of k-points, the list's energies can be several meV off.", "This is the lowest state found from 27 collinear starts. The list's distances and energies, per magnetic atom, are from rougher runs with fewer k-points, on the structure relaxed from parallel spins. With the two compared states relaxed and with the full k-points, the best other state lies 5.8 meV per magnetic atom higher. The best other state turns over less often than the simplest orders do, as with two layers up and two down, or unevenly, as with one spin in four. Against parallel spins, the lowest of the simplest lies at +22 meV per magnetic atom with the full k-points. The list leaves out further states, from +30 up. The atoms that count as magnetic here are 3/5 of the V."]}}